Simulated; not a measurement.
{"material": "Al₃Sc(111) on Mo₂C(101) (ζ-Fe₂N structure)", "family": "metal films on ceramics with which they would react", "design": {"metal": "Al3Sc(111)", "substrate": "Mo2C(101)"}, "interface": "Al₃Sc(111) on Mo₂C(101) (ζ-Fe₂N structure)", "metal_structure": "L1₂", "model": "A clean film on a clean face, at 0 K. It is strained to a common cell with at least six of its atoms to a layer, and never to a smaller one or a multiple of that, even where the two lattices match, so it usually meets the face at many different sites. The work of adhesion is the work to part them, or twice the metal's surface energy if that is less. The contact angle follows from it by the Young–Dupré equation.", "method": "r²SCAN+rVV10 with PAW, in the DFT code. The learned potential PET-MAD searched for the face's reconstruction and the film's placing, and DFT relaxed the lowest that it found, with the ceramic's lower half held and the film's outer layers rigid. There is no dipole correction. The search had left different reconstructions on the slab's top and its underside, and the film was laid on each. The first is the top's, and the second is the underside's, copied to the top. The work is counted from the more stable interface, which is the first, to the lower of the two bare slabs and of the two free films. The structures, the distances and the work before the sides relax are that interface's. The ceramic's surface energy is that of a slab with the lower of those two reconstructions on both sides, by r²SCAN+rVV10, with its own PAW datasets and a smooth cutoff centred on 450 eV. The metal's surface energy is for the film's own strain, by r²SCAN+rVV10, with its own PAW datasets and a smooth cutoff centred on 330 eV. The crystal was strained in the plane as the film is, and its planes' spacing was relaxed. A slab of eight such planes, with one cell in the plane and so no room to reconstruct, was relaxed along its normal, and counted from that crystal. Left free, its planes had moved sideways by under 0.5 Å. With no strain that method gives 1.50 J/m², against 1.50 at 450 eV in the DFT code. Each material's crystal and the ceramic's surface energy were calculated once beforehand, and aren't among this design's timed runs. The crystals are from the DFT code.", "check_against_measurements": {"summary": "This method failed its check. On 45 pairs that would react, changes in the work of adhesion were 1.3 J/m² from those of liquid drops, mostly read at second hand, where 0.45 was allowed and predicting none gives 0.94. Under half of the large changes had the right sign. The drops' works were divided by 0.78, for temperature. A real drop lies on the products of its reaction, while this film lies on the unreacted crystal. The angle was not scored, and the height and any barrier are unchecked.", "properties": {}}, "warnings": ["The film is perfectly ordered, and none of its elements is let gather at a face. Its contact angle is only formal."], "caution": "Some of these results are doubtful; see the notes after them.", "work_of_adhesion_J_per_m2": 3.03, "work_to_part_J_per_m2": 3.31, "work_to_part_before_sides_relax_J_per_m2": 4.51, "work_to_part_by_PET_MAD_J_per_m2": null, "given_back_as_sides_relax_J_per_m2": null, "contact_angle_degrees": 0, "metal_surface_energy_J_per_m2": 1.51, "ceramic_surface_energy_mean_of_both_faces_J_per_m2": 3.02, "first_layer_above_highest_ceramic_atom_angstrom": 1.72, "first_layer_to_nearest_ceramic_atom": {"Al–Mo": {"least_angstrom": 2.54, "mean_angstrom": 2.71, "film_atoms": 12, "film_atoms_near_the_least": 11, "near_means_within_angstrom": 0.35}, "Al–C": {"least_angstrom": 2.06, "mean_angstrom": 2.81, "film_atoms": 12, "film_atoms_near_the_least": 4, "near_means_within_angstrom": 0.35}, "Sc–Mo": {"least_angstrom": 2.77, "mean_angstrom": 2.97, "film_atoms": 4, "film_atoms_near_the_least": 4, "near_means_within_angstrom": 0.35}, "Sc–C": {"least_angstrom": 2.24, "mean_angstrom": 2.58, "film_atoms": 4, "film_atoms_near_the_least": 3, "near_means_within_angstrom": 0.35}}, "in_the_top_angstrom_of_a_cell_of_the_bare_face": "2 C and 4 Mo, for the reconstruction under the film", "area_angstrom2": 127.2, "film_principal_strains": [0.0538, 0.0469], "angle_as_laid_between_film_shortest_in_plane_bond_and_face_shortest_repeat_degrees": 0.0, "k_mesh": [4, 1, 1], "crystals": ["Mo₂C is indexed in Pbcn, with a = 4.718 Å, b = 6.040 Å, c = 5.197 Å, as DFT relaxed it. It started from the Materials Project's entry mp-1552, which PET-MAD relaxed first.", "Al₃Sc is indexed in Pm-3m, with a = 4.079 Å, as DFT relaxed it. It started from the Materials Project's entry mp-2121, which PET-MAD relaxed first."], "structure_relaxed_by_PET_MAD": {"cell_angstrom": [[0.0, 6.04, 0.0], [-21.059, 0.0, 0.0], [0.0, 0.0, 29.105]], "elements": ["Mo", "Mo", "Mo", "Mo", "Mo", "Mo", "C", "C", "C", "C", "C", "C", "Mo", "Mo", "Mo", "Mo", "Mo", "Mo", "Mo", "Mo", "Mo", "Mo", "Mo", "Mo", "C", "C", "C", "C", "C", "C", "Mo", "Mo", "Mo", "Mo", "Mo", "Mo", "Mo", "Mo", "Mo", "Mo", "Mo", "Mo", "C", "C", "C", "C", "C", "C", "Mo", "Mo", "Mo", "Mo", "Mo", "Mo", "Mo", "Mo", "Mo", "Mo", "Mo", "Mo", "C", "C", "C", "C", "C", "C", "Mo", "Mo", "Mo", "Mo", "Mo", "Mo", "Mo", "Mo", "Mo", "Mo", "Mo", "Mo", "C", "C", "C", "C", "C", "C", "Mo", "Mo", "Mo", "Mo", "Mo", "Mo", "Mo", "Mo", "Mo", "Mo", "Mo", "Mo", "C", "C", "C", "C", "C", "C", "Mo", "Mo", "Mo", "Mo", "Mo", "Mo", "Al", "Al", "Al", "Al", "Al", "Al", "Al", "Al", "Al", "Al", "Al", "Al", "Sc", "Sc", "Sc", "Sc", "Al", "Al", "Al", "Al", "Al", "Al", "Al", "Al", "Al", "Al", "Al", "Al", "Sc", "Sc", "Sc", "Sc", "Al", "Al", "Al", "Al", "Al", "Al", "Al", "Al", "Al", "Al", "Al", "Al", "Sc", "Sc", "Sc", "Sc", "Al", "Al", "Al", "Al", "Al", "Al", "Al", "Al", "Al", "Al", "Al", "Al", "Sc", "Sc", "Sc", "Sc"], "positions_angstrom": [[-6.094, 3.778, 5.5], [-13.114, 3.778, 5.5], [-20.134, 3.778, 5.5], [-6.236, 0.759, 5.655], [-13.255, 0.759, 5.655], [-20.275, 0.759, 5.655], [-1.283, 0.702, 5.688], [-8.303, 0.702, 5.688], [-15.323, 0.702, 5.688], [-4.729, 2.273, 5.515], [-11.748, 2.273, 5.515], [-18.768, 2.273, 5.515], [-3.352, 0.756, 6.053], [-10.371, 0.756, 6.053], [-17.391, 0.756, 6.053], [-3.399, 3.776, 6.266], [-10.419, 3.776, 6.266], [-17.439, 3.776, 6.266], [-1.224, 2.31, 7.119], [-8.244, 2.31, 7.119], [-15.264, 2.31, 7.119], [-1.192, 5.34, 7.238], [-8.212, 5.34, 7.238], [-15.232, 5.34, 7.238], [-4.725, 5.299, 5.513], [-11.745, 5.299, 5.513], [-18.765, 5.299, 5.513], [-6.771, 3.784, 7.381], [-13.79, 3.784, 7.381], [-20.81, 3.784, 7.381], [-5.303, 5.31, 7.677], [-12.323, 5.31, 7.677], [-19.343, 5.31, 7.677], [-5.309, 2.242, 7.677], [-12.329, 2.242, 7.677], [-19.348, 2.242, 7.677], [-3.107, 3.813, 8.815], [-10.127, 3.813, 8.815], [-17.147, 3.813, 8.815], [-3.076, 0.716, 8.804], [-10.096, 0.716, 8.804], [-17.116, 0.716, 8.804], [-5.149, 0.739, 9.147], [-12.168, 0.739, 9.147], [-19.188, 0.739, 9.147], [-1.639, 2.281, 9.147], [-8.659, 2.281, 9.147], [-15.678, 2.281, 9.147], [-0.207, 0.736, 9.407], [-7.227, 0.736, 9.407], [-14.247, 0.736, 9.407], [-0.174, 3.756, 9.443], [-7.194, 3.756, 9.443], [-14.213, 3.756, 9.443], [-4.991, 2.293, 10.574], [-12.034, 2.299, 10.577], [-19.056, 2.287, 10.608], [-4.967, 5.32, 10.631], [-12.0, 5.33, 10.64], [-19.026, 5.318, 10.639], [-0.047, 5.294, 10.908], [-7.062, 5.289, 10.875], [-14.097, 5.294, 10.888], [-3.546, 3.781, 10.913], [-10.594, 3.778, 10.928], [-17.615, 3.772, 10.915], [-2.112, 5.301, 11.189], [-9.14, 5.288, 11.142], [-16.176, 5.292, 11.158], [-2.11, 2.276, 11.184], [-9.144, 2.274, 11.158], [-16.166, 2.279, 11.166], [-6.926, 3.758, 12.327], [-13.986, 3.756, 12.33], [-20.98, 3.736, 12.355], [-6.906, 0.722, 12.381], [-13.963, 0.729, 12.399], [-20.946, 0.687, 12.479], [-1.968, 0.768, 12.682], [-8.998, 0.731, 12.62], [-16.041, 0.745, 12.647], [-5.45, 2.266, 12.605], [-12.514, 2.258, 12.602], [-19.515, 2.252, 12.674], [-4.042, 0.725, 12.925], [-11.09, 0.727, 12.906], [-18.121, 0.7, 12.927], [-3.977, 3.748, 12.96], [-10.996, 3.674, 12.991], [-18.026, 3.748, 12.989], [-1.762, 2.288, 14.13], [-8.789, 2.293, 13.978], [-15.905, 2.334, 14.002], [-1.815, 5.25, 14.131], [-8.892, 5.259, 14.062], [-15.932, 5.262, 14.096], [-3.874, 5.313, 14.444], [-10.916, 5.271, 14.362], [-17.938, 5.272, 14.495], [-0.304, 3.776, 14.422], [-7.399, 3.791, 14.417], [-14.485, 3.824, 14.468], [-5.934, 5.298, 14.523], [-12.927, 5.27, 14.559], [-19.965, 5.314, 14.635], [-5.997, 2.26, 14.592], [-13.115, 2.307, 14.598], [-19.944, 2.257, 14.704], [-24.739, 9.724, 15.725], [-38.792, 6.899, 15.793], [-33.942, 9.842, 16.812], [-28.94, 6.806, 16.1], [-21.765, 9.796, 16.42], [-36.394, 8.377, 16.582], [-31.532, 11.42, 16.358], [-26.582, 8.277, 17.069], [-21.628, 6.784, 16.115], [-36.37, 11.362, 16.651], [-31.637, 8.295, 15.997], [-26.627, 11.416, 17.04], [-24.437, 6.781, 16.131], [-38.98, 9.87, 16.267], [-33.973, 6.836, 16.925], [-28.997, 9.826, 16.612], [-25.271, 6.85, 18.952], [-19.992, 9.908, 18.771], [-35.946, 6.856, 18.95], [-30.788, 9.882, 18.823], [-22.655, 8.3, 18.718], [-38.466, 11.428, 18.785], [-33.258, 8.394, 19.076], [-28.195, 11.356, 19.046], [-22.624, 11.436, 18.682], [-38.452, 8.372, 18.844], [-33.24, 11.355, 19.067], [-28.18, 8.421, 19.061], [-25.286, 9.885, 18.964], [-19.949, 6.896, 18.677], [-35.869, 9.868, 18.997], [-30.73, 6.882, 18.792], [-21.857, 6.862, 21.25], [-37.651, 9.882, 21.25], [-32.386, 6.862, 21.25], [-27.122, 9.882, 21.25], [-24.489, 11.392, 21.25], [-40.284, 8.372, 21.25], [-35.019, 11.392, 21.25], [-29.754, 8.372, 21.25], [-24.489, 8.372, 21.25], [-40.284, 11.392, 21.25], [-35.019, 8.372, 21.25], [-29.754, 11.392, 21.25], [-21.857, 9.882, 21.25], [-37.651, 6.862, 21.25], [-32.386, 9.882, 21.25], [-27.122, 6.862, 21.25], [-23.612, 9.882, 23.605], [-39.406, 6.862, 23.605], [-34.141, 9.882, 23.605], [-28.877, 6.862, 23.605], [-20.98, 11.392, 23.605], [-36.774, 8.372, 23.605], [-31.509, 11.392, 23.605], [-26.244, 8.372, 23.605], [-20.98, 8.372, 23.605], [-36.774, 11.392, 23.605], [-31.509, 8.372, 23.605], [-26.244, 11.392, 23.605], [-23.612, 6.862, 23.605], [-39.406, 9.882, 23.605], [-34.141, 6.862, 23.605], [-28.877, 9.882, 23.605]]}, "structure_relaxed_by_DFT": {"cell_angstrom": [[0.0, 6.04, 0.0], [-21.059, 0.0, 0.0], [0.0, 0.0, 29.105]], "elements": ["Mo", "Mo", "Mo", "Mo", "Mo", "Mo", "C", "C", "C", "C", "C", "C", "Mo", "Mo", "Mo", "Mo", "Mo", "Mo", "Mo", "Mo", "Mo", "Mo", "Mo", "Mo", "C", "C", "C", "C", "C", "C", "Mo", "Mo", "Mo", "Mo", "Mo", "Mo", "Mo", "Mo", "Mo", "Mo", "Mo", "Mo", "C", "C", "C", "C", "C", "C", "Mo", "Mo", "Mo", "Mo", "Mo", "Mo", "Mo", "Mo", "Mo", "Mo", "Mo", "Mo", "C", "C", "C", "C", "C", "C", "Mo", "Mo", "Mo", "Mo", "Mo", "Mo", "Mo", "Mo", "Mo", "Mo", "Mo", "Mo", "C", "C", "C", "C", "C", "C", "Mo", "Mo", "Mo", "Mo", "Mo", "Mo", "Mo", "Mo", "Mo", "Mo", "Mo", "Mo", "C", "C", "C", "C", "C", "C", "Mo", "Mo", "Mo", "Mo", "Mo", "Mo", "Al", "Al", "Al", "Al", "Al", "Al", "Al", "Al", "Al", "Al", "Al", "Al", "Sc", "Sc", "Sc", "Sc", "Al", "Al", "Al", "Al", "Al", "Al", "Al", "Al", "Al", "Al", "Al", "Al", "Sc", "Sc", "Sc", "Sc", "Al", "Al", "Al", "Al", "Al", "Al", "Al", "Al", "Al", "Al", "Al", "Al", "Sc", "Sc", "Sc", "Sc", "Al", "Al", "Al", "Al", "Al", "Al", "Al", "Al", "Al", "Al", "Al", "Al", "Sc", "Sc", "Sc", "Sc"], "positions_angstrom": [[-6.094, 3.778, 5.5], [-13.114, 3.778, 5.5], [-20.134, 3.778, 5.5], [-6.236, 0.759, 5.655], [-13.255, 0.759, 5.655], [-20.275, 0.759, 5.655], [-1.283, 0.702, 5.688], [-8.303, 0.702, 5.688], [-15.323, 0.702, 5.688], [-4.729, 2.273, 5.515], [-11.748, 2.273, 5.515], [-18.768, 2.273, 5.515], [-3.352, 0.756, 6.053], [-10.371, 0.756, 6.053], [-17.391, 0.756, 6.053], [-3.399, 3.776, 6.266], [-10.419, 3.776, 6.266], [-17.439, 3.776, 6.266], [-1.224, 2.31, 7.119], [-8.244, 2.31, 7.119], [-15.264, 2.31, 7.119], [-1.192, 5.34, 7.238], [-8.212, 5.34, 7.238], [-15.232, 5.34, 7.238], [-4.725, 5.299, 5.513], [-11.745, 5.299, 5.513], [-18.765, 5.299, 5.513], [-6.771, 3.784, 7.381], [-13.79, 3.784, 7.381], [-20.81, 3.784, 7.381], [-5.303, 5.31, 7.677], [-12.323, 5.31, 7.677], [-19.343, 5.31, 7.677], [-5.309, 2.242, 7.677], [-12.329, 2.242, 7.677], [-19.348, 2.242, 7.677], [-3.107, 3.813, 8.815], [-10.127, 3.813, 8.815], [-17.147, 3.813, 8.815], [-3.076, 0.716, 8.804], [-10.096, 0.716, 8.804], [-17.116, 0.716, 8.804], [-5.149, 0.739, 9.147], [-12.168, 0.739, 9.147], [-19.188, 0.739, 9.147], [-1.639, 2.281, 9.147], [-8.659, 2.281, 9.147], [-15.678, 2.281, 9.147], [-0.207, 0.736, 9.407], [-7.227, 0.736, 9.407], [-14.247, 0.736, 9.407], [-0.174, 3.756, 9.443], [-7.194, 3.756, 9.443], [-14.213, 3.756, 9.443], [-5.014, 2.308, 10.569], [-12.046, 2.305, 10.576], [-19.059, 2.292, 10.597], [-4.977, 5.321, 10.632], [-12.003, 5.32, 10.633], [-19.026, 5.307, 10.633], [-0.054, 5.288, 10.902], [-7.069, 5.291, 10.878], [-14.099, 5.291, 10.879], [-3.558, 3.772, 10.911], [-10.591, 3.766, 10.941], [-17.612, 3.762, 10.92], [-2.122, 5.299, 11.165], [-9.152, 5.294, 11.123], [-16.184, 5.294, 11.134], [-2.118, 2.26, 11.185], [-9.149, 2.256, 11.152], [-16.162, 2.269, 11.166], [-6.941, 3.767, 12.333], [-14.005, 3.762, 12.338], [-20.991, 3.728, 12.358], [-6.927, 0.716, 12.365], [-13.976, 0.721, 12.371], [-20.964, 0.689, 12.428], [-1.972, 0.745, 12.667], [-9.012, 0.717, 12.61], [-16.052, 0.724, 12.626], [-5.477, 2.265, 12.594], [-12.535, 2.263, 12.595], [-19.533, 2.252, 12.668], [-4.055, 0.706, 12.878], [-11.099, 0.712, 12.856], [-18.142, 0.684, 12.888], [-3.994, 3.738, 12.948], [-11.026, 3.687, 12.987], [-18.054, 3.753, 12.982], [-1.796, 2.31, 14.08], [-8.836, 2.328, 13.939], [-15.931, 2.323, 13.996], [-1.837, 5.239, 14.098], [-8.917, 5.265, 14.053], [-15.945, 5.26, 14.069], [-3.89, 5.324, 14.424], [-10.93, 5.327, 14.37], [-17.952, 5.28, 14.491], [-0.32, 3.76, 14.416], [-7.406, 3.783, 14.397], [-14.494, 3.811, 14.446], [-5.957, 5.316, 14.474], [-12.962, 5.306, 14.493], [-19.991, 5.314, 14.57], [-6.0, 2.26, 14.58], [-13.12, 2.302, 14.571], [-19.967, 2.252, 14.673], [-24.762, 9.716, 15.715], [-38.806, 6.94, 15.765], [-33.953, 9.867, 16.782], [-28.95, 6.815, 16.051], [-21.712, 9.824, 16.447], [-36.38, 8.395, 16.569], [-31.525, 11.384, 16.377], [-26.604, 8.273, 17.08], [-21.657, 6.771, 16.088], [-36.364, 11.403, 16.596], [-31.648, 8.313, 16.003], [-26.635, 11.401, 17.016], [-24.481, 6.808, 16.08], [-38.956, 9.87, 16.254], [-33.951, 6.844, 16.885], [-28.989, 9.823, 16.574], [-25.2, 6.867, 18.93], [-19.934, 9.919, 18.774], [-35.909, 6.88, 18.943], [-30.72, 9.904, 18.861], [-22.62, 8.325, 18.702], [-38.432, 11.431, 18.774], [-33.231, 8.423, 19.044], [-28.199, 11.354, 19.033], [-22.608, 11.474, 18.64], [-38.433, 8.404, 18.831], [-33.224, 11.366, 19.046], [-28.199, 8.478, 19.064], [-25.244, 9.899, 18.92], [-19.914, 6.912, 18.572], [-35.847, 9.898, 18.95], [-30.704, 6.901, 18.751], [-21.844, 6.881, 21.228], [-37.638, 9.901, 21.228], [-32.374, 6.881, 21.228], [-27.109, 9.901, 21.228], [-24.476, 11.411, 21.228], [-40.271, 8.391, 21.228], [-35.006, 11.411, 21.228], [-29.741, 8.391, 21.228], [-24.476, 8.391, 21.228], [-40.271, 11.411, 21.228], [-35.006, 8.391, 21.228], [-29.741, 11.411, 21.228], [-21.844, 9.901, 21.228], [-37.638, 6.881, 21.228], [-32.374, 9.901, 21.228], [-27.109, 6.881, 21.228], [-23.599, 9.901, 23.583], [-39.393, 6.881, 23.583], [-34.129, 9.901, 23.583], [-28.864, 6.881, 23.583], [-20.967, 11.411, 23.583], [-36.761, 8.391, 23.583], [-31.496, 11.411, 23.583], [-26.232, 8.391, 23.583], [-20.967, 8.391, 23.583], [-36.761, 11.411, 23.583], [-31.496, 8.391, 23.583], [-26.232, 11.411, 23.583], [-23.599, 6.881, 23.583], [-39.393, 9.901, 23.583], [-34.129, 6.881, 23.583], [-28.864, 9.901, 23.583]]}, "work_of_adhesion_is_capped": "The calculated work to part is larger than the metal's own work of cohesion, so the work of adhesion is the latter. The work to part is the interface's, and a margin of under about 0.1 J/m² doesn't settle which would break first.", "notes_on_the_results": {"warnings": ["The first layer's atoms have moved sideways against one another by 0.7 Å in rms, so that layer has turned or rearranged under the rest of the film, and the results are for that structure.", "The film lies on a reconstruction that, when bare, is 0.17 J/m² above the other. The work to part assumes that the face has time to rebuild as it's bared, and would be 3.48 J/m² if it hadn't. A film that is laid cold may stay on the lower reconstruction, where it takes 3.06 J/m² to part.", "The face's reconstructions come from short searches, so the film or the bare face may prefer yet another.", "To fit the cell, the film's area is enlarged by over 5%. The metal's surface energy is that strained film's. The comparison with measurements used unstrained ones, so it doesn't test this one.", "The work to part, the contact angle and any cap on the work of adhesion are the strained film's too. A thick film or a drop would shed the strain, and its values would need a less strained cell.", "By PET-MAD's energies of known phases, these two would react, by 0.11 eV an atom. This is their contact before any new phase has grown."], "why_null": "work_to_part_by_PET_MAD_J_per_m2 and given_back_as_sides_relax_J_per_m2 weren't calculated for the slabs that give the work to part."}, "run_times": ["search of a film's placings with PET-MAD (172 atoms): 125 s on 16 vCPUs (Intel Xeon).", "r²SCAN+rVV10 relaxation of a slab, 6 runs (64 to 172 atoms): 28 to 496 s each on 16 vCPUs (AMD EPYC, Intel Xeon).", "r²SCAN+rVV10 single point of a bare slab, 2 runs (108 atoms): 37 to 63 s each on 16 vCPUs (AMD EPYC, Intel Xeon).", "r²SCAN+rVV10 single point of a bare film in the DFT code, 2 runs (64 atoms): 32 to 41 s each on 16 vCPUs (Intel Xeon).", "r²SCAN+rVV10 single point of a joined cell, 2 runs (172 atoms): 82 to 88 s each on 16 vCPUs (Intel Xeon).", "search of a film's placings with PET-MAD (172 atoms): 187 s on 16 vCPUs (AMD EPYC).", "r²SCAN+rVV10 relaxation of a joined cell (172 atoms): 1,029 s on 16 vCPUs (Intel Xeon).", "r²SCAN+rVV10 relaxation of a bare slab, 2 runs (108 atoms): 248 to 300 s each on 16 vCPUs (AMD EPYC, Intel Xeon).", "r²SCAN+rVV10 relaxation of a bare film in the DFT code, 3 runs (64 atoms): 42 to 1,086 s each on 16 vCPUs (Intel Xeon).", "r²SCAN+rVV10 relaxation of a metal's crystal and slab, 4 runs (32 atoms): 33 to 97 s each on 16 vCPUs (AMD EPYC, Intel Xeon)."]}